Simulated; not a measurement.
{"formula": "Eu2VMoO6", "space_group": "P-1", "property": "Bader charges", "method": {"name": "r²SCAN+U (U = 1 eV on V and 2.7 eV on Mo), with Bader's analysis of the density", "program": "our DFT code", "known_error": "In our tests on over 100 crystals, our DFT code's and VASP's mean charges of an element differed by 0.01 e in the median, and by about 0.3 e at most, in perchlorates, where our DFT code's match a calculation with all the electrons."}, "notes": ["A Bader charge is not an oxidation state: in a salt it's usually smaller, and in an alloy it also counts how the atoms share the space.", "Our own script averages the atoms' charges, and gives any maximum of the density on a bond between two like atoms of a non-metal or metalloid to those atoms.", "Electrons between the atoms, as in an electride, count as an atom's unless the density has a maximum there.", "The remaining notes are on the crystal's structure and ground state.", "r²SCAN can make the volume of a compound of divalent Eu 5% too small. It also binds trivalent Eu too weakly, by about 0.6 eV for each Eu atom beyond its usual error, in our test against measurement.", "r²SCAN+U can choose the wrong magnetic order, or give one to a crystal that really has none."], "caution": "The crystal's structure or ground state is in some doubt; see the notes after the results.", "structure": {"cell": {"a": 5.508, "b": 5.527, "c": 5.541, "alpha": 90.7, "beta": 118.69, "gamma": 119.62}, "sites": [["Eu", "2i", 0.4926, 0.7392, 0.2365], ["V", "1a", 0, 0, 0], ["Mo", "1g", 0, 0.5, 0.5], ["O", "2i", -0.0093, 0.2914, 0.1949], ["O", "2i", 0.08, 0.833, 0.3371], ["O", "2i", 0.5144, 0.7094, 0.8042]], "relaxed_in": "r²SCAN+U (U = 1 eV on V and 2.7 eV on Mo)", "starting_structure": "a calculated one from the Open Quantum Materials Database"}, "values": {"mean_charges_e": {"Eu": 1.84, "V": 2.0, "Mo": 2.29, "O": -1.33}, "mean_basin_volumes_Å3": {"Eu": 16.0, "V": 7.5, "Mo": 10.2, "O": 12.0}}, "ground_state": {"method": "r²SCAN+U", "program": "our DFT code", "energy_above_hull_meV_per_atom": 21, "magnetic_order": "antiferromagnetic"}, "notes_on_the_results": {"notes": ["The remaining notes are on the crystal's structure and ground state.", "One compound that might be among its lowest competing phases, Eu₄Mo₄O₁₁ (from the Materials Project, space group Pbam, with 76 atoms in its primitive cell), went uncalculated, so the energy above the hull may be too low.", "Its Eu has a moment of about 6 μB, which marks it as trivalent, or nearly so. The real trivalent ion has no moment in its ground state, since its orbital moment, which is left out here, cancels its spin. r²SCAN+U also puts its one empty majority-spin 4f level at or just above the Fermi level, which closes any real gap or makes it far too narrow.", "r²SCAN puts europium's filled 4f states too high, which often closes a gap. In that functional the crystal's electrons nearly fill whole bands, so the real one may well be a semiconductor."]}, "run_times": {"this_property": ["Our DFT code, r²SCAN+U single point with Bader charges (20 atoms, 450 k-points, spin-polarised): 4.0 min on 16 vCPUs (AMD EPYC)."]}}